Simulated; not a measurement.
{"formula": "Bi2(SO4)3", "space_group": "C2/c", "property": "electronic permittivity and Born charges", "method": {"name": "HSE06 perturbation theory, with the ions held, on the structure from r²SCAN", "program": "dft", "known_error": "In our tests of HSE06 on 19 crystals without moments, the electronic permittivity was typically 2% from the measured one, and at worst 35% too low."}, "notes": ["The indices and the reflectance, at normal incidence, hold well below the gap and above the vibrations, and the polarisability is by Clausius and Mossotti's relation. A single permittivity is a mean over directions, and the single index and the reflectance follow from the mean electronic permittivity. The principal indices are listed lowest first, and the birefringence is their spread.", "Tensors have x along a and y in the plane of a and b, and a Born tensor is that of the atom at its site's listed position, with a row for each direction of the field. An element's sites are numbered in the structure's order.", "The values leave out spin–orbit coupling.", "The remaining notes are on the crystal's structure and ground state.", "A crystal with this formula and space group has been made, but this one began from another, predicted structure, and needn't have the same arrangement of atoms.", "With spin–orbit coupling a gap in r²SCAN is usually too narrow, so it needn't be nearer the real one than the gap without."], "caution": "Some of these results are doubtful; see the notes after them.", "values": {"electronic_permittivity": 2.7, "refractive_index": 1.64, "principal_refractive_indices": [1.623, 1.654, 1.654], "birefringence": 0.032, "reflectance_below_the_gap": 0.059, "electronic_polarisability_Å3_per_formula_unit": 25.3, "electronic_permittivity_tensor": [[2.72, 0, -0.04], [0, 2.74, 0], [-0.04, 0, 2.65]], "born_charges_e": [{"site": "Bi", "mean": 4.74, "tensor": [[4.84, -0.14, -0.01], [-0.26, 4.9, -0.28], [-0.57, -0.18, 4.48]]}, {"site": "S1", "mean": 4.53, "tensor": [[4.17, 0, -0.66], [0, 4.96, 0], [-0.48, 0, 4.44]]}, {"site": "S2", "mean": 4.22, "tensor": [[4.24, 1.15, -0.54], [-0.59, 4.14, -0.78], [1.1, 0.03, 4.28]]}, {"site": "O1", "mean": -2.04, "tensor": [[-2.61, -1.32, 0.87], [-1.46, -2.11, 0.68], [1.21, 0.85, -1.4]]}, {"site": "O2", "mean": -1.83, "tensor": [[-1.7, -0.97, -1.11], [-0.56, -1.63, -0.75], [-1.05, -0.87, -2.14]]}, {"site": "O3", "mean": -1.88, "tensor": [[-0.93, 0.06, 0.08], [-0.26, -2.38, -1.57], [-0.17, -1.22, -2.34]]}, {"site": "O4", "mean": -1.84, "tensor": [[-1.04, 0.5, 0.25], [0.01, -3.14, -1.08], [-0.13, -1.26, -1.35]]}, {"site": "O5", "mean": -1.84, "tensor": [[-1.78, -0.66, 1.29], [-0.5, -1.19, 0.9], [0.88, 0.55, -2.54]]}, {"site": "O6", "mean": -1.8, "tensor": [[-3.1, 0.48, -0.5], [0.59, -1.08, 0.4], [-1.04, 0.38, -1.21]]}]}, "structure": {"cell": {"a": 15.948, "b": 9.319, "c": 9.717, "beta": 125.91}, "sites": [["Bi", "8f", 0.1099, 0.2507, 0.068], ["S", "4e", 0, 0.0256, 0.25], ["S", "8f", 0.1327, 0.398, 0.7518], ["O", "8f", 0.0538, 0.1154, 0.2004], ["O", "8f", 0.0591, 0.2809, 0.6425], ["O", "8f", 0.0796, 0.0635, 0.8957], ["O", "8f", 0.0833, 0.4614, 0.1845], ["O", "8f", 0.16, 0.3805, 0.9258], ["O", "8f", 0.2261, 0.3844, 0.7567]], "relaxed_in": "r²SCAN", "starting_structure": "a calculated one from the Alexandria database"}, "ground_state": {"method": "r²SCAN", "program": "dft", "energy_above_hull_meV_per_atom": 32, "magnetic_order": "none"}, "notes_on_the_results": {"notes": ["The structure's stability wasn't tested in HSE06. In r²SCAN a vibration at Γ is imaginary, at 61i cm⁻¹.", "The remaining notes are on the crystal's structure and ground state.", "The crystal lies 32 meV per atom above another structure of this formula, one from the Materials Project in space group C2/c too but with its atoms arranged differently.", "Without spin–orbit coupling, a wide gap in r²SCAN of an oxide of Bi is typically within about 10% of the measured edge of absorption."]}, "run_times": {"this_property": ["HSE06 single point (34 atoms, 9 k-points): 24 s on 16 vCPUs (Intel Xeon).", "HSE06 DFPT permittivity and Born charges with their ground state (34 atoms, 9 k-points, further k-points of its own for the field's response): 73 s on 32 vCPUs (AMD EPYC).", "Together these used 45 vCPU-minutes."]}}